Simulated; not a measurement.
{"series": "The ions of MoH₄₋ₙClₙ, in the gas", "what_changes": "the number of H ligands that Cl replaces, n", "about": "These values are gathered from the members' own records, and the series may have further members that aren't given here. A pair of members is compared in the methods that have both. The methods disagree on it if two put it in opposite orders, each by more than any stated margin, and it's otherwise too close to tell if one is within that margin. Signs are counted likewise. A percentage is null where the mean size is within the margin. Agreement between methods doesn't show that they're right.", "quantities": [{"quantity": "the vertical ionisation energy, in eV", "methods_and_checks": ["Single points in PySCF, in a triple-zeta basis with diffuse functions (quadruple zeta for CCSD(T)), on ωB97X-D3(BJ) structures, with a shared spin–orbit shift and, unless the value is vertical, zero-point energy. A member may never have been made. The check that follows covers only the members that are marked as within it. On 24 measured vertical ionisation energies of transition metals' compounds (d⁰ and d¹⁰ halides and oxides, metallocenes and two carbonyls), ωB97M-V is off by a mean of 0.22 eV (2.3%), which passes the limit of 5% that was set beforehand, as do its trends."], "members": [{"member": "MoH4", "ωB97M-V": 9.39, "PBE0-D3(BJ)": 9.46, "r²SCAN-D4": 9.52, "B2GP-PLYP-D3(BJ)": 9.41, "CCSD(T)": 9.36}, {"member": "MoH2Cl2", "ωB97M-V": 9.13, "PBE0-D3(BJ)": 9.05, "r²SCAN-D4": 8.89, "B2GP-PLYP-D3(BJ)": 8.9, "CCSD(T)": 8.95}, {"member": "MoHCl3", "ωB97M-V": 9.21, "PBE0-D3(BJ)": 9.09, "r²SCAN-D4": 8.86, "B2GP-PLYP-D3(BJ)": 8.89, "CCSD(T)": 9.01}, {"member": "MoCl4", "ωB97M-V": 9.15, "PBE0-D3(BJ)": 8.98, "r²SCAN-D4": 8.7, "B2GP-PLYP-D3(BJ)": 8.69, "CCSD(T)": 8.89}], "agreement": {"margin": 0.05, "all methods": {"on_each_member's_sign": {"agree": 4, "disagree": 0}, "on_each_pair's_order": {"agree": 4, "disagree": 0, "too_close_to_tell": 2}}, "PBE0-D3(BJ) against ωB97M-V": {"on_each_member's_sign": {"agree": 4, "disagree": 0}, "on_each_pair's_order": {"agree": 4, "disagree": 0, "too_close_to_tell": 2}, "mean_difference": -0.075, "mean_absolute_difference_as_percent_of_the_mean_size": 1.2, "mean_absolute_difference_in_changes_between_members_as_percent_of_their_mean_size": 90.5}, "r²SCAN-D4 against ωB97M-V": {"on_each_member's_sign": {"agree": 4, "disagree": 0}, "on_each_pair's_order": {"agree": 4, "disagree": 0, "too_close_to_tell": 2}, "mean_difference": -0.228, "mean_absolute_difference_as_percent_of_the_mean_size": 3.2, "mean_absolute_difference_in_changes_between_members_as_percent_of_their_mean_size": 220.2}, "B2GP-PLYP-D3(BJ) against ωB97M-V": {"on_each_member's_sign": {"agree": 4, "disagree": 0}, "on_each_pair's_order": {"agree": 4, "disagree": 0, "too_close_to_tell": 2}, "mean_difference": -0.248, "mean_absolute_difference_as_percent_of_the_mean_size": 2.8, "mean_absolute_difference_in_changes_between_members_as_percent_of_their_mean_size": 182.1}, "CCSD(T) against ωB97M-V": {"on_each_member's_sign": {"agree": 4, "disagree": 0}, "on_each_pair's_order": {"agree": 5, "disagree": 0, "too_close_to_tell": 1}, "mean_difference": -0.168, "mean_absolute_difference_as_percent_of_the_mean_size": 1.8, "mean_absolute_difference_in_changes_between_members_as_percent_of_their_mean_size": 84.5}}}, {"quantity": "the adiabatic ionisation energy, in eV", "methods_and_checks": ["Single points in PySCF, in a triple-zeta basis with diffuse functions (quadruple zeta for CCSD(T)), on ωB97X-D3(BJ) structures, with a shared spin–orbit shift and, unless the value is vertical, zero-point energy. A member may never have been made. Each ion has the lowest form that any start reached. Other isomers weren't searched for, and may lie lower. The check that follows covers only the members that are marked as within it. On 23 measured adiabatic ionisation energies of transition metals' compounds (small oxides, carbonyls, Cp compounds and three monofluorides), ωB97M-V is off by a mean of 0.22 eV (2.9%), which passes the limit of 5% that was set beforehand, as do its trends."], "members": [{"member": "MoH4", "note": "MoH4⁺ has 1 new H–H contact at a bonding distance (0.80 Å). So this value isn't comparable with an intact ion's.", "ωB97M-V": 7.93, "PBE0-D3(BJ)": 7.91, "r²SCAN-D4": 8.09, "B2GP-PLYP-D3(BJ)": 7.88, "CCSD(T)": 7.9}, {"member": "MoH2Cl2", "note": "MoH2Cl2⁺ has 1 new H–H contact at a bonding distance (0.79 Å). So this value isn't comparable with an intact ion's. The methods disagree on the spin of MoH2Cl2⁺: the doublet is lower in r²SCAN-D4, by up to 0.07 eV. The relaxed MoH2Cl2⁺ is taken as the quartet in every method.", "ωB97M-V": 8.72, "PBE0-D3(BJ)": 8.67, "r²SCAN-D4": 8.77, "B2GP-PLYP-D3(BJ)": 8.68, "CCSD(T)": 8.75}, {"member": "MoHCl3", "ωB97M-V": 9.02, "PBE0-D3(BJ)": 8.91, "r²SCAN-D4": 8.75, "B2GP-PLYP-D3(BJ)": 8.75, "CCSD(T)": 8.88}, {"member": "MoCl4", "ωB97M-V": 8.97, "PBE0-D3(BJ)": 8.8, "r²SCAN-D4": 8.61, "B2GP-PLYP-D3(BJ)": 8.61, "CCSD(T)": 8.79}], "agreement": {"margin": 0.05, "all methods": {"on_each_member's_sign": {"agree": 4, "disagree": 0}, "on_each_pair's_order": {"agree": 3, "disagree": 1, "too_close_to_tell": 2}}, "PBE0-D3(BJ) against ωB97M-V": {"on_each_member's_sign": {"agree": 4, "disagree": 0}, "on_each_pair's_order": {"agree": 5, "disagree": 0, "too_close_to_tell": 1}, "mean_difference": -0.0875, "mean_absolute_difference_as_percent_of_the_mean_size": 1.0, "mean_absolute_difference_in_changes_between_members_as_percent_of_their_mean_size": 14.5}, "r²SCAN-D4 against ωB97M-V": {"on_each_member's_sign": {"agree": 4, "disagree": 0}, "on_each_pair's_order": {"agree": 3, "disagree": 1, "too_close_to_tell": 2}, "mean_difference": -0.105, "mean_absolute_difference_as_percent_of_the_mean_size": 2.4, "mean_absolute_difference_in_changes_between_members_as_percent_of_their_mean_size": 53.4}, "B2GP-PLYP-D3(BJ) against ωB97M-V": {"on_each_member's_sign": {"agree": 4, "disagree": 0}, "on_each_pair's_order": {"agree": 4, "disagree": 1, "too_close_to_tell": 1}, "mean_difference": -0.18, "mean_absolute_difference_as_percent_of_the_mean_size": 2.1, "mean_absolute_difference_in_changes_between_members_as_percent_of_their_mean_size": 33.5}, "CCSD(T) against ωB97M-V": {"on_each_member's_sign": {"agree": 4, "disagree": 0}, "on_each_pair's_order": {"agree": 4, "disagree": 0, "too_close_to_tell": 2}, "mean_difference": -0.08, "mean_absolute_difference_as_percent_of_the_mean_size": 1.1, "mean_absolute_difference_in_changes_between_members_as_percent_of_their_mean_size": 21.0}}}, {"quantity": "the adiabatic electron affinity, in eV", "methods_and_checks": ["Single points in PySCF, in a triple-zeta basis with diffuse functions (quadruple zeta for CCSD(T)), on ωB97X-D3(BJ) structures, with a shared spin–orbit shift and, unless the value is vertical, zero-point energy. A member may never have been made. Each ion has the lowest form that any start reached. Other isomers weren't searched for, and may lie lower. The check that follows covers only the members that are marked as within it. On 36 measured adiabatic electron affinities of transition metals' compounds (mostly oxides and carbonyls, with only two halides), ωB97M-V is off by a mean of 0.20 eV (9.8%), which passes the limit of 12% that was set beforehand, as do its trends."], "members": [{"member": "MoH4", "ωB97M-V": 1.28, "PBE0-D3(BJ)": 1.22, "r²SCAN-D4": 1.15, "B2GP-PLYP-D3(BJ)": 1.17, "CCSD(T)": 1.3}, {"member": "MoH2Cl2", "ωB97M-V": 2.47, "PBE0-D3(BJ)": 2.37, "r²SCAN-D4": 2.28, "B2GP-PLYP-D3(BJ)": 2.35, "CCSD(T)": 2.46}, {"member": "MoHCl3", "ωB97M-V": 2.57, "PBE0-D3(BJ)": 2.41, "r²SCAN-D4": 2.28, "B2GP-PLYP-D3(BJ)": 2.37, "CCSD(T)": 2.49}, {"member": "MoCl4", "ωB97M-V": 2.92, "PBE0-D3(BJ)": 2.69, "r²SCAN-D4": 2.51, "B2GP-PLYP-D3(BJ)": 2.66, "CCSD(T)": 2.83}], "agreement": {"margin": 0.05, "all methods": {"on_each_member's_sign": {"agree": 4, "disagree": 0}, "on_each_pair's_order": {"agree": 5, "disagree": 0, "too_close_to_tell": 1}}, "PBE0-D3(BJ) against ωB97M-V": {"on_each_member's_sign": {"agree": 4, "disagree": 0}, "on_each_pair's_order": {"agree": 5, "disagree": 0, "too_close_to_tell": 1}, "mean_difference": -0.137, "mean_absolute_difference_as_percent_of_the_mean_size": 6.0, "mean_absolute_difference_in_changes_between_members_as_percent_of_their_mean_size": 11.4}, "r²SCAN-D4 against ωB97M-V": {"on_each_member's_sign": {"agree": 4, "disagree": 0}, "on_each_pair's_order": {"agree": 5, "disagree": 0, "too_close_to_tell": 1}, "mean_difference": -0.255, "mean_absolute_difference_as_percent_of_the_mean_size": 11.0, "mean_absolute_difference_in_changes_between_members_as_percent_of_their_mean_size": 18.7}, "B2GP-PLYP-D3(BJ) against ωB97M-V": {"on_each_member's_sign": {"agree": 4, "disagree": 0}, "on_each_pair's_order": {"agree": 5, "disagree": 0, "too_close_to_tell": 1}, "mean_difference": -0.172, "mean_absolute_difference_as_percent_of_the_mean_size": 7.5, "mean_absolute_difference_in_changes_between_members_as_percent_of_their_mean_size": 10.6}, "CCSD(T) against ωB97M-V": {"on_each_member's_sign": {"agree": 4, "disagree": 0}, "on_each_pair's_order": {"agree": 5, "disagree": 0, "too_close_to_tell": 1}, "mean_difference": -0.04, "mean_absolute_difference_as_percent_of_the_mean_size": 2.2, "mean_absolute_difference_in_changes_between_members_as_percent_of_their_mean_size": 8.0}}}, {"quantity": "the peak of the total cross section for ionisation by electrons, in Å²", "methods_and_checks": ["The binary-encounter-Bethe (BEB) model, on PySCF's Hartree–Fock orbitals with its threshold moved to DFT's ionisation energy, or on G₀W₀'s levels from ωB97X-D3(BJ). Both have core potentials beyond Ne. On 1 measured peak cross section of a transition metal's compound, BEB on Hartree–Fock's levels is off by 0.30 Å² (2.0%), but that is too few to judge."], "members": [{"member": "MoH4", "BEB on Hartree–Fock's levels": 7.15, "BEB on G₀W₀'s levels": 7.74}, {"member": "MoH2Cl2", "BEB on Hartree–Fock's levels": 11.1, "BEB on G₀W₀'s levels": 12.9}, {"member": "MoHCl3", "BEB on Hartree–Fock's levels": 13.6, "BEB on G₀W₀'s levels": 15.6}, {"member": "MoCl4", "BEB on Hartree–Fock's levels": 15.7, "BEB on G₀W₀'s levels": 18.2}], "agreement": {"BEB on G₀W₀'s levels against BEB on Hartree–Fock's levels": {"on_each_member's_sign": {"agree": 4, "disagree": 0}, "on_each_pair's_order": {"agree": 6, "disagree": 0}, "mean_difference": 1.72, "mean_absolute_difference_as_percent_of_the_mean_size": 14.5, "mean_absolute_difference_in_changes_between_members_as_percent_of_their_mean_size": 21.1}}}, {"quantity": "the mean static electronic polarisability, in Å³", "methods_and_checks": ["ωB97M-V without its VV10 term, in PySCF, with all electrons in x2c-TZVPPall and diffuse functions. The polarisability is the electronic part alone, from the dipole in small static fields. The check that follows covers only the members that are marked as within it. On 16 measured polarisabilities (of hydrides, halides, three metallocenes and OsO4), ωB97M-V is off by a mean of 0.31 Å³ (3.6%), which passes the limit of 6% that was set beforehand, as do its trends."], "members": [{"member": "MoH4", "ωB97M-V": 7.34}, {"member": "MoH2Cl2", "ωB97M-V": 11.0}, {"member": "MoHCl3", "ωB97M-V": 12.8}, {"member": "MoCl4", "ωB97M-V": 15.2}]}]}